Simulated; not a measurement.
{"formula": "Tl2MnF5", "space_group": "P4/mmm", "property": "effective masses", "method": {"name": "r²SCAN+U without spin–orbit coupling or phonons, as the bare bands' conductivity masses, averaged over each edge's carriers at 300 K", "program": "The DFT code and BoltzTraP2 26.3.1", "known_error": "We have no test on magnets, whose masses depend strongly on the functional and the U."}, "notes": ["A carrier's mass is the harmonic mean over directions.", "The distance to the next band is the least at one k-point, among the states within 0.1 eV of the edge.", "Spin–orbit coupling on its heavy atoms can change the masses markedly.", "The moments are held in their order, which a real crystal may have lost at 300 K. Another order, even of nearly the same energy, can halve or double a heavy mass.", "Values are capped at 50 mₑ. A heavier mass is only rough, and the interpolation's noise can make it far too light.", "These masses can depend strongly on the U, and with the same U two codes differed by a quarter in one of our tests. Real carriers in such a crystal may hop as small polarons, which are left out.", "The remaining notes are on the crystal's structure and ground state.", "In our tests on five chlorides and bromides, the gap in r²SCAN with a U was up to 1.5 eV too narrow. We have tested no fluoride, whose gap may be several eV too narrow.", "r²SCAN+U can choose the wrong magnetic order, or give one to a crystal that really has none."], "caution": "Some of these results are doubtful; see the notes after them.", "values": {"electron_mass_mₑ": 2.2, "electron_masses_by_direction_mₑ": {"in the ab plane": 1.9, "along c": 3.8}, "electron_density_of_states_mass_mₑ": 2.0, "effective_density_of_conduction_states_at_300_K_per_cm3": 6.9e+19, "distance_to_the_next_conduction_band_of_its_spin_eV": 1.25, "hole_mass_mₑ": 2.9, "hole_masses_by_direction_mₑ": {"in the ab plane": "over 50", "along c": 0.97}, "hole_density_of_states_mass_mₑ": 13, "effective_density_of_valence_states_at_300_K_per_cm3": 1.2e+21, "distance_to_the_next_valence_band_of_its_spin_eV": 0.92}, "structure": {"cell": {"a": 5.994, "c": 4.171}, "sites": [["Tl", "2e", 0, 0.5, 0.5], ["Mn", "1a", 0, 0, 0], ["F", "1b", 0, 0, 0.5], ["F", "4j", 0.22, 0.22, 0]], "relaxed_in": "r²SCAN+U (U = 1.7 eV on Mn)", "starting_structure": "a calculated one from the Open Quantum Materials Database"}, "ground_state": {"method": "r²SCAN+U", "program": "dft", "energy_above_hull_meV_per_atom": 7, "magnetic_order": "antiferromagnetic"}, "notes_on_the_results": {"notes": ["Holes: 4100 mₑ in the ab plane and 0.97 along c, with a harmonic mean of 2.91. Their density-of-states mass, with all bands and valleys, is 12.8 mₑ. At the edge's own wavevector, the next band of its spin lies 1.14 eV lower. Among the states within 0.1 eV of the edge, that vertical distance falls to about 0.92 eV.", "The gap of these bands, 2.10 eV, is well under HSE06's, 3.75, but HSE06 can overstate the gaps of such compounds, so either may be the nearer.", "The magnetic cell is twice as large as the crystal's primitive cell. That folds the bands, so the next band can be the same one, brought from another wavevector."]}, "run_times": {"this_property": ["r²SCAN+U single point with band energies, 5 runs (16 atoms, 5×5×5 k-mesh, spin-polarised): from 9 s (bands at 27 k-points) to 55 s (bands at 320 k-points) on 16 vCPUs, summing to 2.8 min.", "r²SCAN+U single point with band energies (16 atoms, 5×5×5 k-mesh, bands at 1 k-point, spin-polarised): 15 s on 4 vCPUs (Intel Xeon).", "BoltzTraP2, band interpolation and Boltzmann transport (16 atoms, 4 bands, 405 irreducible k-points): 4 s on 4 vCPUs (AMD EPYC).", "Together these used 46 vCPU-minutes."]}}